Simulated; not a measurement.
{"formula": "C2HO2Br3", "space_group": "C2/c", "property": "orbital make-up of the electronic states", "method": {"name": "r²SCAN+rVV10, with Löwdin's projections of the states", "program": "our DFT code", "known_error": "In our tests on 61 crystals, our DFT code and VASP agreed within 0.05 eV on a centre and 1 point on a share nine times in ten, but another choice of orbitals often changes a share by 10 to 60% of itself, and typically moves a centre by 0.1 eV, or by 0.3 for an early metal's d and 0.7 for a metal's p."}, "notes": ["Our DFT code projects the states on free atoms' orbitals, made orthogonal by Löwdin's method, and our own script averages over energy, so counts and shares are approximate.", "A shell's centre is the mean energy of the middle 80% of its filled states, over all its element's atoms, and its marks are the means around their 10% and 90% points. Its count includes its share of the bonds, so a formally empty shell has one too.", "Energies are from the valence-band top, and states are counted down to −12 eV. A shell may have gaps between its marks, so its centre is a mean and needn't be a level. Weight in a distant band can pull a mark far out, and the centre too.", "The shares of the highest filled and the lowest empty state are means over any states that are degenerate with them. Those within 0.3 eV can differ, since a flatter band nearby can outweigh that state.", "The rest of the states lies in shells that aren't named, such as most elements' outer s, or in no orbital, as between the atoms.", "These states are calculated without spin–orbit coupling, which would split Br 4p.", "The remaining notes are on the crystal's structure and ground state.", "In a crystal of molecules, the gap in r²SCAN+rVV10 was typically 35 to 45% narrower than by G₀W₀ in our tests."], "caution": "Some of these results are doubtful; see the notes after them.", "structure": {"cell": {"a": 11.149, "b": 5.73, "c": 19.329, "beta": 103.24}, "sites": [["C", "8f", 0.0603, 0.2393, 0.0653], ["C", "8f", 0.1059, 0.4194, 0.1243], ["H", "8f", 0.1122, -0.0053, 0.0138], ["O", "8f", 0.0498, 0.2116, 0.4596], ["O", "8f", 0.1488, 0.1214, 0.0483], ["Br", "8f", 0.0232, 0.359, 0.8713], ["Br", "8f", 0.1482, 0.2366, 0.2117], ["Br", "8f", 0.2505, 0.418, 0.6089]], "relaxed_in": "r²SCAN+rVV10", "starting_structure": "a measured one from the Crystallography Open Database"}, "values": {"filled_shells": {"C 2p": {"electrons_per_atom": 2.0, "centre_eV": -5.54, "lower_mark_eV": -9.0, "upper_mark_eV": -3.1}, "H 1s": {"electrons_per_atom": 0.4, "centre_eV": -8.05, "lower_mark_eV": -10.0, "upper_mark_eV": -3.9}, "O 2p": {"electrons_per_atom": 4.5, "centre_eV": -4.06, "lower_mark_eV": -8.2, "upper_mark_eV": -1.2}, "Br 4p": {"electrons_per_atom": 4.9, "centre_eV": -1.48, "lower_mark_eV": -5.0, "upper_mark_eV": -0.2}}, "shares_within_0.3_eV_of_the_valence_band_top_percent": {"Br 4p": 93, "O 2p": 5, "C 2p": 1, "the rest": 1}, "shares_within_0.3_eV_of_the_conduction_band_bottom_percent": {"Br 4p": 41, "C 2p": 26, "O 2p": 10, "the rest": 23}, "shares_of_the_highest_filled_state_percent": {"Br 4p": 97, "O 2p": 3}, "shares_of_the_lowest_empty_state_percent": {"Br 4p": 45, "C 2p": 19, "O 2p": 6, "H 1s": 1, "the rest": 29}}, "ground_state": {"method": "r²SCAN+rVV10", "program": "our DFT code", "energy_above_hull_meV_per_atom": 170, "magnetic_order": "none"}, "notes_on_the_results": {"notes": ["What a shell has below the lowest energy that is counted, as in the 2s bands of N, O and F, is left out, so its count can be short. That limit may run through a band here, so the marks and centres of H 1s may depend on it."]}, "run_times": {"this_property": ["Our DFT code, r²SCAN+rVV10 single point with density of states (32 atoms, 5×5×5 k-mesh, 11×11×11 k-mesh for the density of states): 2.3 min on 16 vCPUs (AMD EPYC)."]}}